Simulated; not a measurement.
{"formula": "La2Ru3Zn", "space_group": "R-3m", "property": "magnetocrystalline anisotropy and orbital moments", "method": {"name": "r²SCAN with spin–orbit coupling, in the projected form, by second variation, summed by tetrahedra, without the spins' canting", "program": "dft", "known_error": "On 20 ferromagnetic metals in our tests, given their measured structures and orders, it had the measured easy direction for 16 and the anisotropy constant within a factor of two for 10, but another order can reverse its sign. r²SCAN has no unique form for spins that can tilt. On 60 random magnets with small cells, in the DFT code but with smearing, older PAW data and coarser k-meshes, the spin–orbit part in its multicollinear form, which we trust less, differed from the projected form's by a median of 21%, and had the other sign for 6."}, "notes": ["The anisotropy is for 0 K, and includes the dipolar energy. We haven't tested the orbital moments against measurements.", "The remaining notes are on the crystal's structure and ground state.", "r²SCAN can give a metal moments that are too large, or that the real one lacks, and can choose the wrong order."], "caution": "The crystal's structure or ground state is in some doubt; see the notes after the results.", "values": {"anisotropy_constant_MJ_per_m3": 1.3, "anisotropy_energy_meV_per_magnetic_atom": 0.31, "easy_axis": "c", "direction_is_clear_of_the_k_point_error": true, "orbital_moments_μB": {"spins along c": {"La": -0.005, "Ru": 0.047}, "spins along a": {"La": -0.001, "Ru": 0.044}}}, "structure": {"cell": {"a": 5.471, "c": 13.18}, "sites": [["La", "6c", 0, 0, 0.3776], ["Ru", "9d", 0.5, 0, 0.5], ["Zn", "3a", 0, 0, 0]], "relaxed_in": "r²SCAN", "starting_structure": "a calculated one from the Alexandria database"}, "ground_state": {"method": "r²SCAN", "program": "dft", "energy_above_hull_meV_per_atom": 44, "magnetic_order": "antiferromagnetic", "kind_of_order_is_decided_in_this_method": false}, "notes_on_the_results": {"notes": ["In the calculated order, spins are parallel out to 2.74 Å, and opposed in all of the Ru–Ru pairs at 4.67 Å and in none at 4.74 Å. The real crystal's pattern can be another.", "Spin–orbit coupling is added to the collinear state by second variation. In r²SCAN the spin moments within atomic spheres are La ±0.04, Ru ±0.77 μB.", "The easy axis is c. Spins at right angles to it, along a, cost 0.307 meV per magnetic atom more, so K = 1.30 MJ/m³, to within about 0.09 from the k-points and how they are summed.", "In meV per magnetic atom, the energy along a less that along c is made of +0.322 from spin–orbit coupling in second variation with smearing, −0.007 from removing the smearing and −0.008 from the dipolar fields between the atoms (without a sample's shape). Half the change in each element's spin–orbit energy is La −0.001, Ru +0.288, Zn −0.010. That splits what two elements cause together equally between them, and would add up to the first part if second order were exact.", "Orbital moments are means over a site's atoms, projected on orthogonalised (Löwdin) atomic orbitals, in second variation, and positive where parallel to the atom's spin.", "The dipolar part is summed over the spin density of the run without spin–orbit coupling. It leaves out each atom's field on itself, taking an atom to be all the points that lie nearest to it.", "In its projected form, r²SCAN sees the spin density only along the direction that is being tested, so a tilt of the spins away from that direction has no exchange field. Symmetry lets the spins cant when they lie along some of these directions. The projected form leaves out the energy of that canting, which can exceed the whole anisotropy, and reverse its sign.", "The finest k-mesh has 1,568 points. The directions' energies are summed on it by tetrahedra, which have no smearing but converge more slowly with the k-mesh. The density, the spin and orbital moments and the elements' shares have a Gaussian smearing of 0.1 eV. The PAW data and the cutoff, of 495 eV, are the defaults of the DFT code.", "The remaining notes are on the crystal's structure and ground state.", "The magnetic order is undecided, since the lowest states are too close to rank with confidence.", "The ground state leaves out spin–orbit coupling, which is strong on Ru, and can change or remove the moments, and with them the order and any gap."]}, "run_times": {"this_property": ["r²SCAN single point (12 atoms, 196 k-points, spin-polarised): 22 s on 4 vCPUs (Intel Xeon).", "NumPy and SciPy, dipolar sum over the spin density: 5 s on 4 vCPUs (Intel Xeon).", "r²SCAN single point with force-theorem magnetic anisotropy, continued from the converged state (12 atoms, 196 k-points, 1,568-point k-mesh for the non-self-consistent bands, spin-polarised): 7.2 min on 4 vCPUs (Intel Xeon).", "Together these used 30 vCPU-minutes."]}}